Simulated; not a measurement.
{"formula": "VCrMnSi", "space_group": "F-43m", "property": "magnetic ground state among collinear orders", "method": {"name": "r²SCAN", "program": "dft", "known_error": "On metals of V to Ni other than oxides and halides in our tests, it told rightly whether a magnet has a net moment or is an antiferromagnet in 82 of 96, made strong magnets' net moments 14% too large on average, and gave moments to 13 of 22 that have no magnetic order. Its competing phases and elements may have used any of our builds. Put on one zero, their energies agreed within 0.13 meV per atom in nine of ten, but about one magnetic run in fifty ended in another state."}, "notes": ["The moments are spins alone, and a site's is that within a sphere whose radius is about 0.4 of its atom's shortest bond.", "r²SCAN puts the magnetic metals Cr, Fe and Co too low in energy beside many of their compounds, so one that has been made can seem unstable, most of all where that element is among its competing phases.", "r²SCAN can give a metal moments that are too large, or that the real one lacks, and can choose the wrong order."], "caution": "Some of these results are doubtful; see the notes after them.", "values": {"magnetic_order": "ferrimagnetic", "kind_of_order_is_decided_in_this_method": true, "net_moment_μB_per_formula_unit": 2.0, "magnetisation_T": 0.5, "site_moments_μB": {"V": -1.05, "Cr": 1.61, "Mn": 1.48, "Si": -0.04}, "spin_polarisation_at_fermi_level_percent": -100, "whole_band_gap_of_the_insulating_spin_eV": 0.85, "list_of_orders": [{"order": "the ground state's order (spins opposed in all of the Cr–V pairs at 2.48 Å and none of the Cr–Mn pairs at 2.86 Å)", "energy_meV_per_magnetic_atom": 0}, {"order": "spins opposed in 3/4 of the Cr–V pairs at 2.48 Å and half of the Cr–Mn pairs at 2.86 Å (0.4 μB on V and 1.1 μB on Cr)", "energy_meV_per_magnetic_atom": 105}, {"order": "spins opposed in 2/3 of the Cr–Mn pairs at 2.86 Å (no moment on V, 0.9 μB on Cr and 1.8 μB on Mn)", "energy_meV_per_magnetic_atom": 114}]}, "structure": {"cell": {"a": 5.728}, "sites": [["V", "4a", 0, 0, 0], ["Cr", "4c", 0.25, 0.25, 0.25], ["Mn", "4d", 0.75, 0.75, 0.75], ["Si", "4b", 0.5, 0.5, 0.5]], "relaxed_in": "r²SCAN", "starting_structure": "a calculated one from the Open Quantum Materials Database"}, "ground_state": {"method": "r²SCAN", "program": "dft", "energy_above_hull_meV_per_atom": 16}, "notes_on_the_results": {"notes": ["By their coarse meshes of k-points, the list's energies can be several meV off.", "The polarisation is averaged over about 0.1 eV, and is negative since it favours the minority spin.", "Spins are opposed in all of the Cr–V pairs at 2.48 Å and in all of the Mn–V pairs at 2.48 Å.", "This is the lowest state found from 16 collinear starts. The list's distances and energies, per V or Cr or Mn atom, are from rougher runs with fewer k-points, on the structure relaxed from parallel spins. Some spins of a parallel start turned over by themselves, so there is no relaxed parallel state to compare with. The list leaves out the state without moments, which lies at +179.", "It is a half-metal, with its gap in the majority spin."]}}